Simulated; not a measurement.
{"formula": "Ba2EuTaO6", "space_group": "R-3", "property": "infrared spectrum", "method": {"name": "r²SCAN, from the harmonic vibrations at Γ and the Born charges, with those charges from Berry phases, and with the electronic permittivity in HSE06", "program": "dft", "known_error": "In our tests of r²SCAN on 200 measured infrared and Raman lines of 41 crystals, half of the frequencies were within 1.6% and nine in ten within 7%, soft ones worst, but no intensity was compared with a measurement; none of those tests was on a magnet."}, "notes": ["In our tests HSE06's electronic permittivity was 5% below the measured one in MnO, but 20 and 51% above it in two compounds of Eu.", "By symmetry, the optical modes are 4Ag + 4Eg, seen in Raman spectra alone; and 5Au + 5Eu, seen in infrared spectra alone.", "Only a few kinds of bond are examined in naming a mode's motion, so it may also stretch others.", "The magnetic order has less symmetry than the atoms, and the modes are averaged over its domains, so any splitting that it causes is left out.", "The lines are at their harmonic, transverse frequencies. Stability away from Γ wasn't calculated. Intensities are areas, averaged over directions and for a mole of the formula as it's written. A relative one has the largest as 100, and is null where symmetry forbids the line. Brackets give the direction of the field that is absorbed. Only the main shares of the kinetic energy are given.", "The values leave out spin–orbit coupling.", "The remaining notes are on the crystal's structure and ground state.", "r²SCAN puts Eu's filled 4f levels too high, which narrows the gap of a compound of divalent Eu or closes it, and its volume can be 5% too small. It also binds trivalent Eu too weakly, by about 0.6 eV for each Eu atom beyond its usual error, in our test against measurement.", "Beside the open 4f shell of trivalent Ce, Eu or Yb, the gap in r²SCAN usually opens at the 4f levels, and was 4 to 8 times too narrow in our tests on five oxides.", "r²SCAN can choose the wrong magnetic order, or give one to a crystal that really has none."], "caution": "Some of these results are doubtful; see the notes after them.", "structure": {"cell": {"a": 6.053, "c": 14.617}, "sites": [["Ba", "6c", 0, 0, 0.2511], ["Eu", "3a", 0, 0, 0], ["Ta", "3b", 0, 0, 0.5], ["O", "18f", 0.0257, 0.4693, 0.2453]], "relaxed_in": "r²SCAN", "starting_structure": "a calculated one from the Materials Project"}, "values": {"infrared_active_lines": 10, "strongest_line_cm-1": 503, "its_intensity_km_per_mol": 2971, "total_intensity_km_per_mol": 12233, "highest_polar_longitudinal_frequency_cm-1": 690, "lines": [{"frequency_cm-1": 39, "symmetry": "Eg", "relative_intensity": null, "raman_active": true, "kinetic_energy": "O 92%", "motion": "turns TaO₆ groups"}, {"frequency_cm-1": 91, "symmetry": "Au (∥ c)", "relative_intensity": 19, "raman_active": false, "kinetic_energy": "Ba 55%, O 27%"}, {"frequency_cm-1": 94, "symmetry": "Ag", "relative_intensity": null, "raman_active": true, "kinetic_energy": "Ba 99%"}, {"frequency_cm-1": 109, "symmetry": "Eu (⊥ c)", "relative_intensity": 21, "raman_active": false, "kinetic_energy": "Ba 58%, O 17%, Ta 15%"}, {"frequency_cm-1": 109, "symmetry": "Eg", "relative_intensity": null, "raman_active": true, "kinetic_energy": "Ba 92%"}, {"frequency_cm-1": 156, "symmetry": "Ag", "relative_intensity": null, "raman_active": true, "kinetic_energy": "O 100%", "motion": "turns TaO₆ groups"}, {"frequency_cm-1": 161, "symmetry": "Au (∥ c)", "relative_intensity": 26, "raman_active": false, "kinetic_energy": "Eu 64%, O 30%"}, {"frequency_cm-1": 168, "symmetry": "Eu (⊥ c)", "relative_intensity": 68, "raman_active": false, "kinetic_energy": "Eu 50%, O 46%"}, {"frequency_cm-1": 197, "symmetry": "Eu (⊥ c)", "relative_intensity": 5, "raman_active": false, "kinetic_energy": "O 80%", "motion": "bends TaO₆ groups"}, {"frequency_cm-1": 238, "symmetry": "Au (∥ c)", "relative_intensity": 6, "raman_active": false, "kinetic_energy": "O 98%", "motion": "bends TaO₆ groups"}, {"frequency_cm-1": 242, "symmetry": "Au (∥ c)", "relative_intensity": 29, "raman_active": false, "kinetic_energy": "Ta 57%, O 32%", "motion": "bends TaO₆ groups"}, {"frequency_cm-1": 249, "symmetry": "Eu (⊥ c)", "relative_intensity": 85, "raman_active": false, "kinetic_energy": "Ta 45%, O 45%", "motion": "bends TaO₆ groups"}, {"frequency_cm-1": 366, "symmetry": "Ag", "relative_intensity": null, "raman_active": true, "kinetic_energy": "O 99%", "motion": "bends TaO₆ groups"}, {"frequency_cm-1": 381, "symmetry": "Eg", "relative_intensity": null, "raman_active": true, "kinetic_energy": "O 100%", "motion": "bends TaO₆ groups"}, {"frequency_cm-1": 492, "symmetry": "Au (∥ c)", "relative_intensity": 54, "raman_active": false, "kinetic_energy": "O 99%", "motion": "stretches Ta–O antisymmetrically"}, {"frequency_cm-1": 503, "symmetry": "Eu (⊥ c)", "relative_intensity": 100, "raman_active": false, "kinetic_energy": "O 99%", "motion": "stretches Ta–O antisymmetrically"}, {"frequency_cm-1": 531, "symmetry": "Eg", "relative_intensity": null, "raman_active": true, "kinetic_energy": "O 100%", "motion": "stretches Ta–O antisymmetrically"}, {"frequency_cm-1": 794, "symmetry": "Ag", "relative_intensity": null, "raman_active": true, "kinetic_energy": "O 100%", "motion": "stretches Ta–O symmetrically"}]}, "ground_state": {"method": "r²SCAN", "program": "dft", "energy_above_hull_meV_per_atom": 0, "magnetic_order": "ferromagnetic", "kind_of_order_is_decided_in_this_method": false}, "notes_on_the_results": {"notes": ["The second strongest line, at 249 cm⁻¹, is 85% as strong as the strongest, so a small error could make them change places.", "The Born charges, as means over directions and each element's atoms, are 2.71 for Ba, 4.55 for Eu, 7.06 for Ta and −2.84 for O. A line's dipole needn't follow from the mean Born charges, since their principal values run from −4.69 to −1.87 for O.", "The remaining notes are on the crystal's structure and ground state.", "The crystal's relaxation began in space group I4/m with 10 atoms in the primitive cell, and didn't keep that symmetry.", "Its Eu has a moment of about 6 μB, which marks it as trivalent, or nearly so. The real trivalent ion has no moment in its ground state, since its orbital moment, which is left out here, cancels its spin. r²SCAN also puts its one empty majority-spin 4f level at or just above the Fermi level, which closes any real gap or makes it far too narrow."]}, "run_times": {"this_property": ["r²SCAN finite-difference Γ-point phonons with their ground state (10 atoms, 252 k-points, spin-polarised): 6.0 min on 16 vCPUs (AMD EPYC).", "r²SCAN single point with Berry-phase polarisation, 31 runs (10 atoms, 7×7×7 k-mesh, spin-polarised): 18 to 69 s each on 16 vCPUs, summing to 17 min.", "HSE06 single point (10 atoms, 60 k-points, spin-polarised): 36 s on 16 vCPUs (AMD EPYC).", "HSE06 DFPT permittivity and Born charges with their ground state (10 atoms, 60 k-points, further k-points of its own for the field's response, spin-polarised): 4.5 min on 32 vCPUs (AMD EPYC).", "Together these used 8.8 vCPU-hours."]}}